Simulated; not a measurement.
{"formula": "C4H16In2N2Sb2Se7", "space_group": "C2/c", "property": "effective masses", "method": {"name": "r²SCAN+rVV10 without spin–orbit coupling or phonons, as the bare bands' conductivity masses, averaged over each edge's carriers at 300 K", "program": "The DFT code and BoltzTraP2 26.3.1", "known_error": "In our tests against HSE06 with spin–orbit coupling, r²SCAN's mean masses were 8% off for the electrons of 12 semiconductors and 13% off for the holes of nine, which were mostly too light."}, "notes": ["The layers lie in the bc plane.", "A carrier's mass is the harmonic mean over directions.", "The distance to the next band is the least at one k-point, among the states within 0.1 eV of the edge.", "Spin–orbit coupling on its heavy atoms can change the masses markedly.", "Coordinates of k are in the reciprocal axes of the conventional cell.", "The remaining notes are on the crystal's structure and ground state.", "The gap in r²SCAN+rVV10 is typically 20 to 30% too narrow, by our tests."], "values": {"electron_mass_mₑ": 1.1, "electron_masses_by_direction_mₑ": {"at 2° from c": 0.54, "along b": 1.4, "at 2° from the normal to the bc plane": 9.2}, "electron_mass_within_layers_mₑ": 0.78, "electron_density_of_states_mass_mₑ": 2.7, "effective_density_of_conduction_states_at_300_K_per_cm3": 1.1e+20, "conduction_bottom_at": "near k = (0.81, 0.43, 0)", "distance_to_the_next_conduction_band_eV": 0.16, "hole_mass_mₑ": 2.5, "hole_masses_by_direction_mₑ": {"along b": 1.5, "along a": 2.0, "normal to the ab plane": 31}, "hole_mass_within_layers_mₑ": 2.3, "hole_density_of_states_mass_mₑ": 5.0, "effective_density_of_valence_states_at_300_K_per_cm3": 2.8e+20, "valence_top_at": "near k = (0.86, 0.2, 0.05)", "distance_to_the_next_valence_band_eV": 0.0}, "structure": {"cell": {"a": 19.93, "b": 7.222, "c": 17.127, "beta": 123.77}, "sites": [["N", "8f", 0.1959, 0.0755, 0.3527], ["H", "8f", 0.1386, 0.0699, 0.3396], ["H", "8f", 0.1553, 0.1392, 0.2134], ["H", "8f", 0.1706, 0.3345, 0.286], ["H", "8f", 0.1777, 0.1733, 0.7802], ["H", "8f", 0.2225, 0.1972, 0.9038], ["H", "8f", 0.2346, 0.1257, 0.4197], ["H", "8f", 0.2186, 0.3896, 0.1369], ["H", "8f", 0.2555, 0.2147, 0.3005], ["In", "8f", 0.0453, 0.2656, 0.8925], ["Sb", "8f", 0.0345, 0.2378, 0.452], ["C", "8f", 0.1942, 0.2007, 0.2829], ["C", "8f", 0.2212, 0.1157, 0.8495], ["Se", "4e", 0, 0.9471, 0.25], ["Se", "8f", 0.0824, 0.3775, 0.6145], ["Se", "8f", 0.1263, 0.4328, 0.4193], ["Se", "8f", 0.1362, 0.037, 0.0282]], "relaxed_in": "r²SCAN+rVV10", "starting_structure": "a measured one from the Crystallography Open Database"}, "ground_state": {"method": "r²SCAN+rVV10", "program": "dft", "energy_above_hull_meV_per_atom": 27, "magnetic_order": "none"}, "run_times": {"this_property": ["r²SCAN+rVV10 single point with band energies, 7 runs (66 atoms, 15 k-points): from 14 s (bands at 2 k-points) to 3.9 min (bands at 320 k-points) on 16 vCPUs (AMD EPYC), summing to 15 min.", "BoltzTraP2, band interpolation and Boltzmann transport (66 atoms, 13 bands, 534 irreducible k-points): 16 s on 4 vCPUs (AMD EPYC).", "Together these used 3.9 vCPU-hours."]}}